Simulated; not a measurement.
{"formula": "HoCoGe", "space_group": "Pnma", "property": "plasma frequency and Fermi velocity", "method": {"name": "r²SCAN", "program": "Our DFT code and BoltzTraP2 26.3.1", "known_error": "In our tests on 28 metals, its plasma frequencies missed the measured ones by 13% in the median and were mostly too high, most of all in the magnets Fe and FeSn, at 1.7 and 2.6 times the measured."}, "notes": ["BoltzTraP2 interpolated the bands from 728 irreducible k-points. The sums over the Fermi surface are at 300 K, without spin–orbit coupling. The plasma frequency is Drude's, unscreened. All electrons are taken to have one mean free path λ, which isn't calculated. Correlations that make electrons heavier are left out.", "These are the figures of the magnetic order that is given, and can change much with that order.", "The remaining notes are on the crystal's structure and ground state.", "A real form can lie above another if it is made at high pressure or temperature. DFT can also misrank two forms, as r²SCAN puts rutile above anatase, and hcp Co above bcc.", "Ho is calculated as trivalent, with its 4f electrons held in the core, so their moment and levels are left out. Its PAW file is pslibrary's, regenerated with an added f projector that was set by agreement with VASP.", "r²SCAN puts the magnetic metals Cr, Fe and Co too low in energy beside many of their compounds, so one that has been made can seem unstable, most of all where that element is among its competing phases.", "A non-collinear magnetic order, of which none was calculated, may be lower.", "r²SCAN can give a metal moments that are too large, or that the real one lacks, and can choose the wrong order."], "caution": "The crystal's structure or ground state is in some doubt; see the notes after the results.", "values": {"plasma_frequency_eV": 2.1, "rms_fermi_velocity_1e5_m_per_s": 1.8, "resistivity_times_mean_free_path_1e-16_ohm_m2": 22.3, "lowest_plasma_frequency_eV": 1.72, "highest_plasma_frequency_eV": 2.51, "resistivity_times_mean_free_path_along_best_axis_1e-16_ohm_m2": 16.3, "resistivity_times_mean_free_path_along_worst_axis_1e-16_ohm_m2": 29.8}, "structure": {"cell": {"a": 6.918, "b": 4.258, "c": 7.064}, "sites": [["Ho", "4c", 0.0178, 0.25, 0.2016], ["Co", "4c", 0.3416, 0.25, 0.9315], ["Ge", "4c", 0.2028, 0.25, 0.6021]], "relaxed_in": "r²SCAN", "starting_structure": "a calculated one from the Materials Project"}, "ground_state": {"method": "r²SCAN", "program": "our DFT code", "energy_above_hull_meV_per_atom": 10, "magnetic_order_without_4f_moments": "antiferromagnetic"}, "notes_on_the_results": {"notes": ["The plasma frequency is 2.51 eV along b, 1.99 along c and 1.72 along a, with a root mean square of 2.10. On their own k-mesh, these sums have 0.90 states per eV and atom at the Fermi level.", "The resistivity times λ is 16.3 × 10⁻¹⁶ Ω m² along b, 25.1 along c and 29.8 along a, with a harmonic mean of 22.3.", "The remaining notes are on the crystal's structure and ground state.", "The crystal lies 10 meV per atom above another structure of this formula, one built by analogy with a form of CeCoGe, in space group P4/nmm."]}, "run_times": {"this_property": ["Our DFT code, r²SCAN single point with band energies, 6 runs (12 atoms, 400 k-points, spin-polarised): from 39 s (bands at 104 k-points) to 70 s (bands at 275 k-points) on 16 vCPUs (AMD EPYC), summing to 5.4 min.", "BoltzTraP2, band interpolation and Boltzmann transport, 3 runs (12 atoms, 12 bands): from 3 s (104 irreducible k-points) to 8 s (728 irreducible k-points) on 4 vCPUs (Intel Xeon), summing to 14 s.", "Together these used 88 vCPU-minutes."]}}